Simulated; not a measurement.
{"material": "amorphous SiO₂/largely crystalline HfO₂ with an oxide layer of 50% B and 50% Sr", "family": "dipole layers between amorphous silica and largely crystalline hafnia", "design": {"dopant": "B", "codopant": "Sr", "share": 50}, "added_cations_1e14_per_cm2": {"B": 3.63, "Sr": 3.63}, "method": "Learned potentials made this structure. NEP89 quenched the two films, and PET-MAD relaxed them, and then, with every mass set to 25 u, melted the middle of the stack at 5000 K, held it at 3200 K for 4.5 ps, cooled it to 1400 K in 9 ps and then to 100 K, and relaxed it. r²SCAN at 500 eV (PAW, Γ point, dipole correction) then relaxed it for up to 12 steps, towards 0.12 eV/Å. Atoms tagged 0 stayed where the potentials put them, and those tagged 2 moved as one body. The undoped stacks' and crystalline oxides' values were calculated beforehand in the DFT code, with the same PAW files. A threshold shift is the vacuum step of a blank, which is the same stack with a layer of HfO₂, less this stack's.", "check_against_measurements": "This method missed its check: for six elements, differences between mean shifts were 0.32 V off, where 0.25 was allowed and predicting no change gives 0.44. That supports a large change's direction, and not its size. The other quantities are unchecked. No measured shift was compared for B. Measured with Sr alone, in other stacks: the most negative of five caps of unknown dose (Kirsch et al., Applied Physics Letters, 2008), whose shifts were 0.25 to 0.6 V in size (Sivasubramani et al., VLSI Symposium 2007).", "limits": "There is no silicon channel, gate metal or fixed charge, and the layer was put at the interface by hand. The potentials have no explicit long-range electrostatics. PET-MAD's energies favour large dipoles more than r²SCAN's do, so it probably exaggerates differences between layers. The slab's free faces can set its gap. The melt's height is fixed by an assumed volume for each oxide, which the added thickness mostly repeats.", "note": "This is one small glass. Its step scatters from glass to glass by 0.6 to 1.2 V, depending on the layer, so only the mean of many is a prediction. A state's shares are as the DFT code divides it among the atoms, and another division would give other shares.", "zero_of_the_shifts": "The blank only adds HfO₂ to HfO₂, which should shift nothing, yet its vacuum step lies 0.26 ± 0.05 V from that of the stack with no layer, for an unknown cause. So the zero of these shifts is unsure by about that much, and those from the blank were mostly more negative than the measured ones.", "threshold_shift_of_all_cells_V": {"mean": -0.779, "standard_error": 0.09, "cells": 127, "mean_from_the_stack_with_no_layer": -0.516}, "r2SCAN": {"vacuum_step_hafnia_less_silica_eV": -0.418, "slab_gap_eV": 4.12, "highest_filled_state_shares": {"O": 0.95, "Si": 0.0, "Hf": 0.02, "B": 0.02, "Sr": 0.01}, "lowest_empty_state_shares": {"O": 0.65, "Si": 0.15, "Hf": 0.08, "B": 0.02, "Sr": 0.1}, "threshold_shift_V": -1.443, "largest_force_left_eV_per_angstrom": 0.105, "dopants": {"B": {"effective_coordination_number": 2.93, "oxygen_bond_angstrom": 1.375, "share_of_its_oxygens_on_Si": 0.17, "share_of_its_oxygens_on_Hf": 0.67}, "Sr": {"effective_coordination_number": 4.73, "oxygen_bond_angstrom": 2.509, "share_of_its_oxygens_on_Si": 0.22, "share_of_its_oxygens_on_Hf": 0.67}}, "Si_O_Si_bridges": 46, "oxygens_on_one_Si": 5, "O_O_bonds": 0}, "structure_from_the_learned_potentials": {"cell_angstrom": [10.5, 10.5, 29.0], "elements": "O O O O Si O Si O O O O O Si O O Si Si Si O Si Si O O O Si O Si O O Si O O O Si O O O O O Si Si O O Si O O O O O Si Si O O O O O O Si Si O Si O O O Si Si O O Si O O Si O Hf Hf O O O O O O O O O O O O Hf O O Hf Hf O O O Hf Hf O O Hf O Hf Hf O Hf Hf Hf Hf O O Hf O Hf O O O O O O O O O O Hf O O O O Hf Hf Hf Hf O O O O Hf O Hf O O Hf O O O O B Sr O O Sr Sr B O O O B O O B Sr O", "tags": "010011110010000101000110111100010010000011101100100010111111000110101101212112222211122112221222111211121121112222121111211121222112122222212111111111111111111111", "positions_angstrom": [[7.958, 3.794, 7.718], [6.381, 8.711, 10.002], [5.118, 6.359, 5.417], [9.864, 5.05, 6.167], [3.085, 9.272, 9.698], [0.697, 3.122, 9.876], [3.379, 4.221, 11.112], [6.606, 9.578, 12.157], [9.252, 0.925, 7.869], [0.346, 1.408, 5.736], [6.959, 3.752, 12.557], [6.62, 9.999, 7.731], [1.799, 3.466, 8.68], [5.679, 4.941, 7.506], [5.818, 0.955, 5.558], [10.116, 7.935, 12.031], [1.825, 1.175, 6.413], [7.099, 7.987, 11.306], [1.164, 7.209, 6.624], [4.845, 2.131, 6.109], [5.746, 4.946, 5.874], [6.48, 3.606, 9.804], [4.595, 3.287, 11.581], [1.703, 10.051, 6.419], [0.728, 3.07, 11.503], [2.463, 10.294, 10.85], [10.455, 5.223, 13.473], [6.289, 1.513, 11.55], [5.318, 7.782, 7.747], [0.31, 5.913, 7.198], [3.46, 8.271, 6.072], [1.324, 4.884, 14.281], [8.858, 8.914, 8.898], [5.643, 9.071, 8.68], [3.686, 8.021, 10.518], [2.117, 8.838, 8.498], [7.311, 4.863, 5.409], [4.976, 3.59, 5.357], [1.847, 2.175, 7.701], [2.095, 8.552, 6.899], [9.212, 7.42, 9.445], [0.398, 9.375, 12.273], [8.288, 0.46, 10.398], [9.296, 1.217, 6.239], [9.767, 5.208, 17.414], [3.135, 3.947, 9.511], [4.357, 10.012, 8.998], [9.771, 6.56, 8.224], [10.217, 4.072, 12.284], [6.4, 3.652, 8.19], [5.002, 7.804, 6.147], [8.697, 2.614, 5.663], [8.527, 8.184, 12.224], [8.28, 0.032, 5.69], [0.204, 0.03, 9.792], [8.281, 0.97, 13.085], [3.628, 5.73, 11.622], [9.215, 10.457, 9.161], [7.488, 0.378, 11.793], [0.21, 6.75, 12.941], [6.719, 10.214, 6.094], [3.318, 1.574, 5.836], [5.481, 2.404, 7.619], [0.664, 1.491, 11.963], [0.86, 0.046, 11.247], [8.514, 4.124, 6.221], [2.186, 3.579, 11.962], [6.064, 8.851, 5.469], [6.17, 3.141, 11.3], [7.925, 6.874, 10.249], [1.253, 4.799, 7.931], [4.252, 7.215, 11.811], [6.318, 2.376, 21.819], [9.563, 5.888, 19.36], [7.783, 2.373, 23.212], [5.455, 1.562, 14.561], [7.438, 2.215, 18.253], [1.065, 5.876, 21.822], [1.065, 9.38, 21.819], [1.068, 2.379, 21.829], [9.041, 9.389, 21.621], [3.829, 7.63, 23.578], [6.586, 4.325, 17.375], [1.247, 5.998, 18.699], [4.52, 5.85, 18.229], [6.635, 4.121, 23.641], [3.792, 9.39, 21.623], [8.962, 9.383, 19.499], [9.174, 5.276, 14.417], [3.827, 4.128, 23.589], [5.205, 7.624, 22.112], [7.787, 5.873, 23.211], [7.971, 4.499, 19.661], [1.39, 7.629, 23.631], [9.043, 2.377, 21.63], [5.199, 0.626, 22.111], [8.28, 5.027, 16.155], [2.391, 1.97, 18.151], [7.178, 6.718, 16.026], [10.449, 0.629, 22.114], [4.815, 0.633, 19.966], [6.302, 5.639, 19.249], [1.176, 3.864, 18.006], [6.64, 7.624, 23.637], [3.085, 6.147, 19.539], [4.694, 9.217, 19.141], [7.788, 9.378, 23.208], [4.064, 2.464, 19.344], [5.337, 8.805, 17.234], [10.438, 4.092, 19.99], [2.537, 5.876, 23.208], [6.314, 9.375, 21.822], [2.536, 2.377, 23.216], [9.075, 4.128, 23.585], [10.133, 7.751, 19.993], [1.383, 0.626, 23.64], [5.282, 3.994, 20.012], [2.38, 4.713, 16.418], [9.72, 0.656, 19.924], [8.049, 3.054, 15.507], [9.074, 0.625, 23.586], [7.057, 9.428, 19.004], [7.834, 6.878, 18.653], [5.215, 0.221, 16.165], [6.632, 0.626, 23.637], [10.172, 2.519, 18.055], [3.825, 0.629, 23.585], [1.387, 4.13, 23.643], [10.452, 7.629, 22.109], [7.158, 2.352, 13.973], [7.359, 8.472, 17.093], [10.451, 4.126, 22.117], [2.731, 4.051, 19.395], [9.042, 5.879, 21.625], [9.079, 7.63, 23.578], [3.795, 5.874, 21.625], [2.536, 9.381, 23.206], [3.792, 2.381, 21.63], [5.199, 4.122, 22.116], [3.107, 7.631, 15.365], [6.316, 5.872, 21.826], [8.934, 2.618, 19.526], [5.318, 7.428, 20.039], [3.668, 0.086, 17.591], [5.207, 2.335, 17.526], [3.735, 8.101, 13.079], [2.4, 0.717, 17.524], [4.553, 5.782, 15.927], [5.862, 7.077, 11.937], [10.458, 7.556, 10.491], [4.378, 0.272, 12.597], [1.392, 8.158, 17.161], [3.644, 8.438, 14.474], [4.175, 9.7, 14.742], [0.76, 3.174, 15.899], [2.982, 8.145, 19.033], [1.494, 4.219, 15.48], [1.379, 0.121, 16.921], [9.317, 9.068, 17.51], [6.446, 2.953, 17.705], [9.75, 1.127, 16.254], [7.126, 10.23, 16.033]]}, "structure_after_r2SCAN": {"cell_angstrom": [10.5, 10.5, 29.0], "elements": "O O O O Si O Si O O O O O Si O O Si Si Si O Si Si O O O Si O Si O O Si O O O Si O O O O O Si Si O O Si O O O O O Si Si O O O O O O Si Si O Si O O O Si Si O O Si O O Si O Hf Hf O O O O O O O O O O O O Hf O O Hf Hf O O O Hf Hf O O Hf O Hf Hf O Hf Hf Hf Hf O O Hf O Hf O O O O O O O O O O Hf O O O O Hf Hf Hf Hf O O O O Hf O Hf O O Hf O O O O B Sr O O Sr Sr B O O O B O O B Sr O", "tags": "010011110010000101000110111100010010000011101100100010111111000110101101212112222211122112221222111211121121112222121111211121222112122222212111111111111111111111", "positions_angstrom": [[7.958, 3.794, 7.718], [6.382, 8.704, 9.997], [5.118, 6.359, 5.417], [9.864, 5.05, 6.167], [3.1, 9.242, 9.697], [0.702, 3.112, 9.863], [3.407, 4.171, 11.079], [6.678, 9.532, 12.143], [9.252, 0.925, 7.869], [0.346, 1.408, 5.736], [6.956, 3.717, 12.551], [6.62, 9.999, 7.731], [1.799, 3.466, 8.68], [5.679, 4.941, 7.506], [5.818, 0.955, 5.558], [10.142, 7.872, 12.021], [1.825, 1.175, 6.413], [7.117, 7.955, 11.293], [1.164, 7.209, 6.624], [4.845, 2.131, 6.109], [5.746, 4.946, 5.874], [6.496, 3.591, 9.8], [4.606, 3.214, 11.54], [1.703, 10.051, 6.419], [0.749, 3.033, 11.488], [2.474, 10.232, 10.865], [10.526, 5.163, 13.464], [6.322, 1.467, 11.534], [5.318, 7.782, 7.747], [0.31, 5.913, 7.198], [3.46, 8.271, 6.072], [1.406, 4.807, 14.233], [8.858, 8.914, 8.898], [5.643, 9.071, 8.68], [3.704, 7.971, 10.476], [2.117, 8.838, 8.498], [7.311, 4.863, 5.409], [4.976, 3.59, 5.357], [1.847, 2.175, 7.701], [2.095, 8.552, 6.899], [9.213, 7.419, 9.437], [0.382, 9.34, 12.265], [8.317, 0.466, 10.371], [9.296, 1.217, 6.239], [9.945, 4.91, 17.307], [3.155, 3.919, 9.476], [4.357, 10.012, 8.998], [9.771, 6.56, 8.224], [10.242, 4.023, 12.274], [6.4, 3.652, 8.19], [5.002, 7.804, 6.147], [8.697, 2.614, 5.663], [8.552, 8.074, 12.22], [8.28, 0.032, 5.69], [0.236, 0.001, 9.774], [8.365, 0.917, 13.029], [3.67, 5.675, 11.574], [9.244, 10.448, 9.151], [7.531, 0.342, 11.764], [0.279, 6.68, 12.885], [6.719, 10.214, 6.094], [3.318, 1.574, 5.836], [5.481, 2.404, 7.619], [0.69, 1.454, 11.936], [0.873, 0.001, 11.241], [8.514, 4.124, 6.221], [2.212, 3.535, 11.921], [6.064, 8.851, 5.469], [6.186, 3.096, 11.29], [7.92, 6.86, 10.206], [1.253, 4.799, 7.931], [4.274, 7.166, 11.774], [6.542, 2.104, 21.69], [9.749, 5.615, 19.241], [8.007, 2.102, 23.083], [5.576, 1.416, 14.524], [7.626, 1.963, 18.118], [1.289, 5.604, 21.694], [1.289, 9.109, 21.69], [1.292, 2.107, 21.7], [9.264, 9.117, 21.492], [4.053, 7.358, 23.449], [6.706, 4.066, 17.298], [1.419, 5.729, 18.574], [4.662, 5.594, 18.149], [6.859, 3.85, 23.512], [4.016, 9.118, 21.494], [9.172, 9.13, 19.378], [9.264, 5.238, 14.42], [4.051, 3.856, 23.46], [5.429, 7.352, 21.984], [8.011, 5.601, 23.082], [8.156, 4.234, 19.556], [1.614, 7.357, 23.502], [9.267, 2.105, 21.501], [5.423, 0.354, 21.982], [8.374, 4.887, 16.147], [2.56, 1.748, 18.014], [7.21, 6.532, 15.926], [10.673, 0.357, 21.985], [5.031, 0.379, 19.849], [6.476, 5.376, 19.139], [1.35, 3.595, 17.87], [6.864, 7.352, 23.508], [3.224, 5.856, 19.457], [4.851, 8.955, 19.075], [8.011, 9.106, 23.079], [4.222, 2.205, 19.261], [5.485, 8.616, 17.158], [10.63, 3.816, 19.857], [2.761, 5.604, 23.079], [6.538, 9.104, 21.694], [2.76, 2.106, 23.088], [9.299, 3.856, 23.456], [10.322, 7.485, 19.846], [1.607, 0.354, 23.511], [5.472, 3.702, 19.879], [2.552, 4.456, 16.296], [9.938, 0.393, 19.793], [8.172, 2.95, 15.424], [9.298, 0.354, 23.457], [7.261, 9.134, 18.912], [8.023, 6.551, 18.436], [5.358, 0.074, 16.158], [6.856, 0.354, 23.508], [10.349, 2.247, 17.923], [4.049, 0.357, 23.456], [1.61, 3.858, 23.514], [10.676, 7.357, 21.98], [7.234, 2.277, 13.925], [7.501, 8.283, 16.988], [10.675, 3.854, 21.988], [2.889, 3.777, 19.316], [9.266, 5.607, 21.496], [9.303, 7.358, 23.45], [4.019, 5.602, 21.496], [2.76, 9.109, 23.078], [4.016, 2.109, 21.502], [5.423, 3.851, 21.987], [3.197, 7.494, 15.32], [6.54, 5.6, 21.697], [9.127, 2.357, 19.402], [5.56, 7.174, 19.914], [3.772, -0.184, 17.54], [5.39, 2.027, 17.412], [3.753, 8.041, 13.037], [2.534, 0.488, 17.415], [4.667, 5.661, 15.862], [5.882, 7.033, 11.897], [10.468, 7.541, 10.468], [4.426, 0.201, 12.629], [1.542, 7.971, 17.17], [3.711, 8.338, 14.451], [4.248, 9.587, 14.722], [0.925, 2.937, 15.712], [3.15, 7.868, 19.012], [1.629, 4.024, 15.359], [1.507, -0.087, 16.8], [9.478, 8.832, 17.376], [6.616, 2.686, 17.594], [9.888, 0.895, 16.108], [7.257, 10.057, 15.961]]}, "run_times": ["melt and quench of 2 cells with the learned potential PET-MAD, 64 runs (162 atoms): 2,868 to 6,389 s each on 4 vCPUs (AMD EPYC).", "r²SCAN relaxation, 128 runs (162 atoms): 114 to 1,656 s each on 16 vCPUs (AMD EPYC, Intel Xeon).", "HSE06 single point, 4 runs (162 atoms): 556 to 766 s each on 16 vCPUs (AMD EPYC, Intel Xeon)."]}